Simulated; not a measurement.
{"formula": "BaRuO3", "space_group": "P6_3/mmc", "property": "plasma frequency and Fermi velocity", "method": {"name": "r²SCAN", "program": "The DFT code and BoltzTraP2 26.3.1", "known_error": "In our tests on 28 metals, its plasma frequencies missed the measured ones by 13% in the median and were mostly too high, most of all in the magnets Fe and FeSn, at 1.7 and 2.6 times the measured."}, "notes": ["BoltzTraP2 interpolated the bands from 264 irreducible k-points. The sums over the Fermi surface are at 300 K, without spin–orbit coupling. The plasma frequency is Drude's, unscreened. All electrons are taken to have one mean free path λ, which isn't calculated. Correlations that make electrons heavier are left out.", "These are the figures of the magnetic order that is given, and can change much with that order.", "The remaining notes are on the crystal's structure and ground state.", "Without a U, r²SCAN can turn an insulating oxide or halide with moments into a metal.", "r²SCAN can give a metal moments that are too large, or that the real one lacks, and can choose the wrong order."], "caution": "The crystal's structure or ground state is in some doubt; see the notes after the results.", "structure": {"cell": {"a": 5.748, "c": 9.54}, "sites": [["Ba", "2a", 0, 0, 0], ["Ba", "2c", "1/3", "2/3", 0.25], ["Ru", "4f", "1/3", "2/3", 0.6152], ["O", "6g", 0.5, 0, 0], ["O", "6h", 0.821, 0.642, 0.25]], "relaxed_in": "r²SCAN", "starting_structure": "a calculated one from the Materials Project"}, "values": {"plasma_frequency_eV": 1.86, "rms_fermi_velocity_1e5_m_per_s": 2.26, "resistivity_times_mean_free_path_1e-16_ohm_m2": 34.2, "lowest_plasma_frequency_eV": 0.95, "highest_plasma_frequency_eV": 2.17, "resistivity_times_mean_free_path_along_best_axis_1e-16_ohm_m2": 26.0, "resistivity_times_mean_free_path_along_worst_axis_1e-16_ohm_m2": 92.9}, "ground_state": {"method": "r²SCAN", "program": "dft", "energy_above_hull_meV_per_atom": 0, "magnetic_order": "antiferromagnetic"}, "notes_on_the_results": {"notes": ["The plasma frequency is 2.17 eV in the ab plane and 0.95 along c, with a root mean square of 1.86.", "The resistivity times λ is 26.0 × 10⁻¹⁶ Ω m² in the ab plane and 92.9 along c, with a harmonic mean of 34.2.", "The remaining notes are on the crystal's structure and ground state.", "The Ru ions lie on a symmetry axis and, by a rough count from the net moment, may have their d level partly filled, and no run started from a Jahn–Teller distortion that alternates from ion to ion. So r²SCAN could have missed a gap that needs such a distortion, or an order of the orbitals or charges.", "The ground state leaves out spin–orbit coupling, which is strong on Ru, and can change or remove the moments, and with them the order and any gap."]}, "run_times": {"this_property": ["r²SCAN single point with band energies, 5 runs (20 atoms, 486 k-points, spin-polarised): from 35 s (bands at 112 k-points) to 3.7 min (bands at 320 k-points) on 16 vCPUs, summing to 7.0 min.", "BoltzTraP2, band interpolation and Boltzmann transport, 3 runs (20 atoms, 10 bands): from 4 s (40 irreducible k-points) to 4 s (264 irreducible k-points) on 4 vCPUs (AMD EPYC), summing to 12 s.", "Together these used 1.9 vCPU-hours."]}}